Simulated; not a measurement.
{"formula": "Sr5InGe2", "space_group": "I4/mcm", "property": "magnetic moments under pressure", "method": {"name": "r²SCAN, from cells of slightly less and more volume with the shape and atoms relaxed, at 0 K", "program": "dft", "known_error": "In our tests of r²SCAN on three strongly magnetic metals, the net moment's fall with pressure was within 12% of the measured one in two of them, but three times too small in YFe₂, and in 29 crystals whose d ln m/d ln V was 1 or more, another meta-GGA found no magnetic order in half, and typically differed by a factor of two in the rest."}, "caution": "The crystal's structure or ground state is in some doubt; see the notes after the results.", "structure": {"cell": {"a": 8.318, "c": 16.331}, "sites": [["Sr", "4c", 0, 0, 0], ["Sr", "16l", 0.1755, 0.6755, 0.1346], ["In", "4a", 0, 0, 0.25], ["Ge", "8h", 0.3881, 0.8881, 0]], "relaxed_in": "r²SCAN", "starting_structure": "a calculated one from the Alexandria database"}, "values": {"log_moment_slope_with_log_volume": 0.07, "hydrostatic_bulk_modulus_GPa": 29.3}, "ground_state": {"method": "r²SCAN", "program": "dft", "energy_above_hull_meV_per_atom": 18, "magnetic_order": "antiferromagnetic"}, "notes_on_the_results": {"notes": ["With 2% less and more volume (steps of 0.02 in ln V), and the shape and atoms relaxed, in the same magnetic order, the pressure changes by +0.61 and −0.56 GPa, which is a bulk modulus of 29.3 GPa. Each 1% of volume changes a by 0.29% and c by 0.42%.", "The integral of the spin density's size, which is 0.17 μB per atom, changes by −0.19% when squeezed and by +0.10% when stretched, so d ln m/d ln V is 0.07.", "The remaining notes are on the crystal's structure and ground state.", "DFT often gives a metal weak moments that the real one lacks, so this one's may not be real."]}, "run_times": {"this_property": ["r²SCAN relaxation in a fixed cell, 5 runs (32 atoms, 72 k-points, spin-polarised): from 59 s (3 steps) to 2.5 min (2 steps) on 16 vCPUs, summing to 8.4 min."]}}